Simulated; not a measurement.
{"formula": "CdTe", "space_group": "F-43m", "property": "point defect", "of": {"defect": "Ni on Cd's site"}, "method": {"name": "HSE06 supercell at one k-point, with the atoms relaxed from where r²SCAN+rVV10 left them after a search in PBEsol, and corrected for its size, with r²SCAN+rVV10's changes of energy in a larger supercell of 128 atoms", "program": "VASP 6.6.1, with our DFT code for the band gap and the permittivities, and pydefect 0.10.1 for the correction", "known_error": "Twelve levels of V to Ni in five semiconductors, none an oxide or halide, lay 0.2 eV too near the valence band on average and up to 0.75; those tests had no larger supercell and no relaxation in the hybrid. This method failed a later check on 3d metals on a host atom's site, though it would have passed without the cases in Ge. It missed 10 of 29 measured levels, and we allowed at most a fifth. With each missed one put at a band edge, it was off by 22% of the gap on average, and a guess of mid-gap by 22%. That leaves out 16 more, which it hadn't settled or hadn't been run for. Of the 14 in hosts other than Ge it missed 1, and was off by 9%, against that guess's 22%."}, "notes": ["Charges from +2 to −2 were calculated, in a supercell of 54 atoms whose images lie 13.8 Å apart. There, at one mean-value k-point, away from Γ, VASP relaxed 23 defect structures with PBEsol, and then, with r²SCAN+rVV10, the best at each charge that the defect held. A relaxation stops, often at its first step in the second functional, once it is predicted to gain under 4 meV more in the first or 8 meV in the second, and that gain is counted. One that runs out of steps may have up to 50 meV left. The size correction (after Kumagai and Oba) uses a static permittivity of 10.5.", "Where Ni has a partly filled d or f shell, its levels are less sure, since its starting structures and spins come from semilocal functionals, and a hybrid too can misplace such a shell.", "An electron that might trap itself beside it wasn't sought. Only the nearest neighbours are listed, so longer bonds may be left out.", "The remaining notes are on the crystal's structure and ground state.", "Without spin–orbit coupling, a narrow gap in r²SCAN+rVV10 of a compound of Sb, Te, Hg or Tl can be too wide as well as too narrow.", "With spin–orbit coupling a gap in r²SCAN+rVV10 is usually too narrow, so it needn't be nearer the real one than the gap without."], "values": {"host_band_gap_eV": 1.57, "stable_charges": [0, -1], "transition_levels": [{"charges": "0/-1", "above_valence_band_eV": 1.11, "below_conduction_band_eV": 0.46}], "capture_of_a_carrier": {"charge_before": -1, "captures": "hole", "zero_phonon_line_eV": 1.11, "relaxation_energy_eV": 0.17, "mean_phonon_energy_meV": 13, "huang_rhys_factor": 12.6, "classical_barrier_to_nonradiative_capture_eV": 1.31, "emission_peak_if_radiative_eV": 0.94, "emission_width_at_300_K_eV": 0.22}}, "measured": ["Measured on CdTe (F-43m): defect level below the conduction band 0.92 eV (for Ni, deep acceptor, Cd site)."], "structure": {"cell": {"a": 6.52}, "sites": [["Cd", "4a", 0, 0, 0], ["Te", "4c", 0.25, 0.25, 0.25]], "relaxed_in": "r²SCAN+rVV10", "starting_structure": "a measured one from the Crystallography Open Database"}, "ground_state": {"method": "r²SCAN+rVV10", "program": "our DFT code", "energy_above_hull_meV_per_atom": 0, "magnetic_order": "none"}, "notes_on_the_results": {"notes": ["VASP then relaxed the perfect cell and six of the defect's structures in HSE06, on the same lattice but without dispersion forces. The perfect cell's atoms hardly moved. The valence-band top is the perfect cell's highest level, moved by r²SCAN's step from its k-point to the true top, and the gap of 1.6 eV is HSE06's by our DFT code. These values leave out spin–orbit coupling, which narrows the ground state's gap by 0.26 eV.", "With r²SCAN+rVV10, VASP also relaxed the states that are stable or nearly so in a larger supercell, of 128 atoms whose images lie 18.4 Å apart, and corrected them likewise. That changed their energies by −0.07 eV at +1, 0.00 eV at 0 and 0.00 eV at −1. HSE06 wasn't run in that cell, and its energies at those charges are given the same changes.", "As the Fermi level rises through the gap, the defect's charge goes from 0 to −1. (0/−1) lies 1.11 eV above the valence-band top and 0.46 eV below the conduction-band bottom. No positive state was found to be stable in the gap.", "Counting from the valence-band top, the study from r²SCAN+rVV10's energies, in the same gap, has (0/−1) at 1.16 eV.", "At a charge of 0, with two unpaired electrons and 86% of the atoms' spin on one Ni, it has 4 Te at 2.64 Å, where Cd had 4 Te at 2.82 Å. At a charge of −1, with one unpaired electron and 97% of the atoms' spin on one Ni, it has 4 Te at 2.60 to 2.63 Å, where Cd had 4 Te at 2.82 Å.", "In HSE06 some of the charge is in a band at a charge of +1, so that state is left out.", "The defect's own relaxation in HSE06 gained 0.02 eV at +2, 0.03 eV at 0, 0.04 eV at −1 and 0.00 eV at −2.", "At a charge of −1 the defect can capture a hole from the valence-band top, which frees 1.11 eV. The atoms then move, by 3.0 amu^½ Å in mass-weighted distance, and give 0.17 eV to phonons, so the emission peaks at 0.94 eV. Of that relaxation, 0.06 eV is the correction for the cell's size, mostly for the ions' polarisation beyond it. The motion and its forces are only those within the cell. By the forces that set off that motion, the phonons' mean energy is 13 meV, and so the Huang–Rhys factor is 13. That makes the band 0.11 eV wide at half its height in the cold, and 0.22 eV at 300 K. The two states' parabolas cross 1.3 eV up, which is the classical barrier to capture without light. Any error in HSE06's gap passes into these energies. Stiff modes rule the phonons' mean energy, so the Huang–Rhys factor is a lower bound. This isn't the light of a transition within Ni's own d or f shells, which wasn't calculated. In our one test, HSE06 put the emission of C in GaN 0.6 eV too low.", "The functionals r²SCAN+rVV10, HSE06 and DD-RSH-CAM disagree on whether this defect can turn negative (an acceptor level): in r²SCAN+rVV10 and HSE06 it is stable at a charge of 0 and −1; in DD-RSH-CAM at 0. A level counts here however deep it is, and needn't dope the crystal. Further charges may be stable in r²SCAN+rVV10. The one level that can be compared is (0/−1): r²SCAN+rVV10 and HSE06 put it 74% and 71% of the way up their gaps, and differ by 3% of the gap. These results aren't independent: each hybrid starts from r²SCAN+rVV10's structures and spins and tries no other charge, and r²SCAN+rVV10 takes HSE06's band edges."]}, "run_times": {"this_property": ["Our DFT code, r²SCAN single point, 2 runs (2 atoms): 2 s (5×5×5 k-mesh) and 3 s (8×8×8 k-mesh) on 4 vCPUs (Intel Xeon 6975P-C).", "Our DFT code, r²SCAN single point with band energies, 3 runs (2 atoms): from 3 s (7×7×7 k-mesh, bands at 4 k-points) to 5 s (5×5×5 k-mesh, bands at 2 k-points) on 4 vCPUs, summing to 12 s.", "Our DFT code, HSE06 single point (2 atoms, 6×6×6 k-mesh): 4 s on 16 vCPUs (AMD EPYC).", "Our DFT code, r²SCAN DFPT Γ-point phonons, permittivity and Born charges with their ground state (2 atoms, 7×7×7 k-mesh, 10×10×10 k-mesh for the density and further k-points of its own for the field's response): 36 s on 4 vCPUs (AMD EPYC).", "pydefect, finite-size charge corrections, 31 runs: 2 to 4 s each on 4 vCPUs, summing to 71 s.", "Its runs, timed or not, include those on the perfect crystal, and the semilocal search for the defect's structures."]}}